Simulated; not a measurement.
{"formula": "ZnIn6Sn2", "space_group": "C2/m", "property": "electric field gradients and quadrupole couplings", "method": {"name": "r²SCAN", "program": "dft", "known_error": "In our tests on 74 crystals, 83 quadrupole couplings of various elements lay typically 10% from the measured ones, and within 25% four times in five, though small ones can be far off."}, "notes": ["The gradients are for atoms at rest. Vzz is the tensor's principal value of largest size. A coupling is the size of eQVzz/h, for the isotope's tabulated quadrupole moment Q (Stone, IAEA, INDC(NDS)-0833, 2021). A site's number counts its element's sites in the structure's order.", "Spin–orbit coupling is left out, which can move the gradients at and beside In and Sn. In our tests it moved some heavy elements' by next to nothing, and Bi's in Bi₂Se₃ by over half.", "The remaining notes are on the crystal's structure and ground state.", "r²SCAN puts grey tin, the reference for Sn, about 0.1 eV per atom too far below white tin, the metal (against the real difference in Mehl et al., arXiv:2010.07168). So a metal's formation energy can be about 0.1 eV too high for each Sn atom, as our fit to measured intermetallics also finds, with a wide scatter. That changes its energy above the hull only where elemental Sn is a competing phase."], "caution": "Some of these results are doubtful; see the notes after them.", "values": {"sites": {"Zn": {"Vzz_1e21_V_per_m2": -3.75, "asymmetry": 0.76, "isotope": "67Zn", "quadrupole_coupling_size_MHz": 11.1, "highest_NQR_line_MHz": 3.04}, "In1": {"Vzz_1e21_V_per_m2": 2.4, "asymmetry": 0.5, "Vzz_axis": "at 90° to its shortest bond (to In)", "isotope": "115In", "quadrupole_coupling_size_MHz": 44.8, "highest_NQR_line_MHz": 7.32}, "In2": {"Vzz_1e21_V_per_m2": -0.39, "asymmetry": 0.07, "Vzz_axis": "at 31° to its shortest bond (to Sn)", "isotope": "115In", "quadrupole_coupling_size_MHz": 7.34, "highest_NQR_line_MHz": 1.22}, "In3": {"Vzz_1e21_V_per_m2": 3.23, "asymmetry": 0.18, "Vzz_axis": "at 67° to its shortest bond (to Zn)", "isotope": "115In", "quadrupole_coupling_size_MHz": 60.3, "highest_NQR_line_MHz": 10.0}, "Sn": {"Vzz_1e21_V_per_m2": -5.4, "asymmetry": 0.52}}}, "structure": {"cell": {"a": 16.792, "b": 3.312, "c": 8.343, "beta": 98.93}, "sites": [["Zn", "2a", 0, 0, 0], ["In", "4i", 0.0927, 0, 0.6236], ["In", "4i", 0.2317, 0, 0.3293], ["In", "4i", 0.3381, 0, 0.0345], ["Sn", "4i", 0.4371, 0, 0.7298]], "relaxed_in": "r²SCAN", "starting_structure": "a calculated one from the Alexandria database"}, "ground_state": {"method": "r²SCAN", "program": "dft", "energy_above_hull_meV_per_atom": 87, "magnetic_order": "none"}, "notes_on_the_results": {"notes": ["At In1, a coarser mesh of k-points changes the gradient by 7%.", "At In2, a coarser mesh of k-points changes the gradient by 19%.", "At In3, a coarser mesh of k-points changes the gradient by 6%.", "By Löwdin's projections, In1's p orbital along the axis of Vzz holds 0.54 electrons, and the two across it 0.56 each on average; In2's p orbital along the axis of Vzz holds 0.56 electrons, and the two across it 0.57 each on average; In3's p orbital along the axis of Vzz holds 0.55 electrons, and the two across it 0.62 each on average. These counts move charge from anions to cations, so they compare only between sites with like neighbours, and to about 0.03 electron. In our tests an imbalance of under 0.2 electron followed the gradient poorly.", "At Zn and Sn, a coarser mesh of k-points may change the gradient by up to a quarter, or by 0.04 × 10²¹ V/m² where it is small."]}, "run_times": {"this_property": ["r²SCAN single point with electric field gradients, 2 runs (9 atoms): 26 s (960 k-points) and 56 s (2,000 k-points) on 16 vCPUs (AMD EPYC).", "r²SCAN single point (9 atoms, 450 k-points): 18 s on 16 vCPUs (AMD EPYC).", "Together these used 27 vCPU-minutes."]}}